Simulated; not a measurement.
{"formula": "LaMgAl4", "space_group": "P6/mmm", "property": "electric field gradients and quadrupole couplings", "method": {"name": "r²SCAN", "program": "dft", "known_error": "In our tests on 74 crystals, 83 quadrupole couplings of various elements lay typically 10% from the measured ones, and within 25% four times in five, though small ones can be far off."}, "notes": ["The gradients are for atoms at rest. Vzz is the tensor's principal value of largest size. A coupling is the size of eQVzz/h, for the isotope's tabulated quadrupole moment Q (Stone, IAEA, INDC(NDS)-0833, 2021)."], "caution": "Some of these results are doubtful; see the notes after them.", "structure": {"cell": {"a": 4.601, "c": 6.967}, "sites": [["La", "1a", 0, 0, 0], ["Mg", "1b", 0, 0, 0.5], ["Al", "4h", "1/3", "2/3", 0.2945]], "relaxed_in": "r²SCAN", "starting_structure": "a calculated one from the Open Quantum Materials Database"}, "values": {"sites": {"La": {"Vzz_1e21_V_per_m2": -3.75, "asymmetry": 0.0, "isotope": "139La", "quadrupole_coupling_size_MHz": 18.7, "highest_NQR_line_MHz": 4.01}, "Mg": {"Vzz_1e21_V_per_m2": -0.5, "asymmetry": 0.0, "isotope": "25Mg", "quadrupole_coupling_size_MHz": 2.4, "highest_NQR_line_MHz": 0.719}, "Al": {"Vzz_1e21_V_per_m2": 1.1, "asymmetry": 0.0, "Vzz_axis": "along c (towards a neighbouring Al)", "isotope": "27Al", "quadrupole_coupling_size_MHz": 3.9, "highest_NQR_line_MHz": 1.17}}}, "ground_state": {"method": "r²SCAN", "program": "dft", "energy_above_hull_meV_per_atom": 2, "magnetic_order": "none"}, "notes_on_the_results": {"notes": ["By Löwdin's projections, Al's p orbital along the axis of Vzz holds 0.76 electrons, and the two across it 0.82 each on average. These counts move charge from anions to cations, so they compare only between sites with like neighbours, and to about 0.03 electron. In our tests an imbalance of under 0.2 electron followed the gradient poorly.", "At La and Mg, a coarser mesh of k-points may change the gradient by up to a quarter, or by 0.04 × 10²¹ V/m² where it is small."]}, "run_times": {"this_property": ["r²SCAN single point with electric field gradients (6 atoms, 3,888 k-points): 8 s on 16 vCPUs (AMD EPYC).", "r²SCAN single point with electric field gradients (6 atoms, 1,764 k-points): 12 s on 4 vCPUs (AMD EPYC).", "r²SCAN single point (6 atoms, 847 k-points): 9 s on 4 vCPUs (AMD EPYC).", "Together these used 3.5 vCPU-minutes."]}}